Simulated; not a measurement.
{"formula": "Co3Ge7", "space_group": "Im-3m", "property": "relaxed structure and formation energy", "method": {"name": "r²SCAN", "program": "dft", "known_error": "On alloys and other crystals with few anions or none in our tests, it missed measured formation enthalpies by 0.05 eV per atom and volumes by 1.5% on average. Its competing phases and elements may have used any of our builds. Put on one zero, their energies agreed within 0.13 meV per atom in nine of ten, but about one magnetic run in fifty ended in another state."}, "notes": ["A learned potential took the relaxation's first steps, and DFT finished it. No distortion of lower symmetry was looked for, except any that an order of spins or orbitals brings, so the crystal may be unstable against one.", "The hull is built from a list of measured and predicted phases of these elements, in the same method. Most of those were relaxed by a learned potential and then loosely by DFT, which in a few left the potential's cell as it was.", "In our tests the cohesive energies of 22 transition metals missed by 0.4 eV per atom on average, and a compound carries its elements' errors in proportion.", "The states at the Fermi level are averaged over about 0.1 eV.", "A label such as Ge1 counts that element's sites, in the structure's order.", "The formation energy is relative to ferromagnetic fcc Co (lower in r²SCAN than its usual form) and diamond Ge.", "Our list of phases has no other structure of this formula, so none was compared.", "r²SCAN puts the magnetic metals Cr, Fe and Co too low in energy beside many of their compounds, so one that has been made can seem unstable, most of all where that element is among its competing phases. In our tests, the formation energies of CoSb, Co₂P, Zr₂Co, HfCo₂, FeGe, FeSi and Cr₃Si lay about 0.1 to 0.2 eV per atom above measured ones, but those of Pt's alloys with Cr or Fe (CrPt₃, FePt, FePt₃ and Fe₃Pt) lay about as far below."], "structure": {"cell": {"a": 8.319}, "sites": [["Co", "12e", 0.3444, 0, 0], ["Ge", "12d", 0.25, 0, 0.5], ["Ge", "16f", 0.1647, 0.1647, 0.1647]], "relaxed_in": "r²SCAN", "before_relaxation": {"source": "a calculated one from the Alexandria database", "space_group": "Im-3m", "cell": {"a": 8.416}, "sites": [["Co", "12e", 0.3443, 0, 0], ["Ge", "12d", 0.25, 0, 0.5], ["Ge", "16f", 0.1645, 0.1645, 0.1645]]}}, "values": {"formation_energy_eV_per_atom": 0.04, "energy_above_hull_meV_per_atom": 102, "cohesive_energy_eV_per_atom": 4.09, "band_gap_eV": 0.0, "states_at_fermi_level_per_eV_per_atom": 0.17, "unenhanced_sommerfeld_coefficient_mJ_per_K2_per_mol_of_atoms": 0.41, "density_g_per_cm3": 7.9, "volume_Å3_per_atom": 14.4, "magnetic_order": "none", "dimensions_of_bonding": 3, "is_polar": false, "nearest_neighbours_Å": {"Co–Ge": 2.45}, "neighbours": {"Co": "8 Ge at 2.45 Å and 1 Co at 2.59 Å", "Ge1": "4 Co at 2.45 Å", "Ge2": "3 Co at 2.45 Å and 4 Ge (1 at 2.46 and 3 at 2.74 Å)"}, "lowest_mixture_of_other_formulas": [{"formula": "CoGe", "space_group": "Pnma", "share_of_atoms": 0.6, "formation_energy_eV_per_atom": -0.104, "structure_is_by_analogy": true}, {"formula": "Ge", "share_of_atoms": 0.4}], "energy_above_that_mixture_meV_per_atom": 102}, "notes_on_the_results": {"notes": ["The relaxed crystal is itself among the listed phases, one built by analogy with a form of Ir₃Ge₇.", "No lower state came from starting with parallel or opposed spins.", "It has no gap, as the valence and conduction bands overlap, by at least 0.51 eV."]}, "run_times": {"relaxation_and_ground_state": ["The learned potential PET-OMat, first guess at the structure, which DFT may not use (20 atoms): 10 s on 4 vCPUs (Intel Xeon).", "r²SCAN single point, 7 runs (20 atoms): from 8 s (108 k-points, light settings) to 22 s (5×5×5 k-mesh, spin-polarised, light settings) on 4 vCPUs (AMD EPYC), summing to 1.7 min.", "r²SCAN single point, 4 runs (spin-polarised, light settings): from 13 s to 22 s (both of those: 40 atoms, 54 k-points) on 16 vCPUs (AMD EPYC), summing to 66 s.", "r²SCAN relaxation (20 atoms, 5×5×5 k-mesh, 5 steps): 9 s on 16 vCPUs (AMD EPYC).", "r²SCAN single point with band energies, 2 runs (20 atoms, 6×6×6 k-mesh): 12 s (bands at 47 k-points) and 17 s (bands at 107 k-points) on 16 vCPUs (AMD EPYC).", "r²SCAN single point with band energies (20 atoms, 6×6×6 k-mesh, bands at 4 k-points): 15 s on 4 vCPUs (AMD EPYC).", "Together these used 36 vCPU-minutes."]}}